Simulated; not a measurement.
{"formula": "U2Fe3IrP4", "space_group": "P-4m2", "property": "magnetic ground state among collinear orders", "method": {"name": "r²SCAN", "program": "dft", "known_error": "On compounds of Ce, Yb and the actinides in our tests, it told rightly whether a magnet has a net moment or is an antiferromagnet in 29 of 41, and gave moments to 30 of 43 that have no magnetic order. Its competing phases and elements may have used any of our builds. Put on one zero, their energies agreed within 0.13 meV per atom in nine of ten, but about one magnetic run in fifty ended in another state."}, "notes": ["The moments are spins alone, and a site's is that within a sphere whose radius is about 0.4 of its atom's shortest bond.", "A label such as Fe2 counts that element's sites, in the structure's order.", "The values with spin–orbit coupling rest on a further run, with no atom moved and the spins started along c. All the others leave it out. A small change in an actinide's spin doesn't show that the coupling matters little.", "r²SCAN puts the magnetic metals Cr, Fe and Co too low in energy beside many of their compounds, so one that has been made can seem unstable, most of all where that element is among its competing phases.", "A partly filled 5f shell has several states in r²SCAN, and a calculation can end in one that is up to 0.1 eV per atom above the lowest, with another gap and another ranking of the magnetic orders. In our tests, r²SCAN's volumes for metals with moments on uranium ran from 4% too small to 7% too large.", "The moments on uranium are the spins alone, without the orbital moment, which opposes the spin and is usually as large or larger. The real moments on uranium, and their order, may be quite different, and in many such metals they vanish.", "Plain r²SCAN's moments in the antiferromagnetic metals that we tested were about right where the measured ones are large, but 1 to 2 μB too high where those are about 2 μB or less. Plain r²SCAN also gives moments, small or large, to many metals that have no magnetic order.", "DFT can miss strong correlation in the 5f bands of uranium, so the real states at the Fermi level may be quite different."], "caution": "Some of these results are doubtful; see the notes after them.", "structure": {"cell": {"a": 3.977, "c": 9.019}, "sites": [["U", "2g", 0, 0.5, 0.2639], ["Fe", "1a", 0, 0, 0], ["Fe", "2g", 0, 0.5, 0.6141], ["Ir", "1b", 0.5, 0.5, 0], ["P", "1c", 0.5, 0.5, 0.5], ["P", "1d", 0, 0, 0.5], ["P", "2g", 0, 0.5, 0.8571]], "relaxed_in": "r²SCAN", "starting_structure": "a calculated one from the Alexandria database"}, "values": {"magnetic_order": "antiferromagnetic", "kind_of_order_is_decided_in_this_method": true, "net_moment_μB_per_formula_unit": 0.0, "site_moments_μB": {"U": [1.72, -1.72], "Fe2": [0.34, -0.34]}, "with_spin_orbit": {"sizes_of_spin_moments_μB": {"U": 1.45, "Fe": {"from": 0.01, "to": 0.26}}}, "without_it_on_the_same_k_points": {"sizes_of_spin_moments_μB": {"U": 1.72, "Fe": {"from": 0.0, "to": 0.33}}}, "list_of_orders": [{"order": "the ground state's order (spins opposed in all of the U–U pairs at 3.97 Å, half at 5.13 Å and half at 5.51 Å)", "energy_meV_per_magnetic_atom": -65}, {"order": "spins opposed in none of the U–U pairs at 3.97 Å, all at 5.13 Å and all at 5.51 Å", "energy_meV_per_magnetic_atom": -56}, {"order": "spins opposed in half of the Fe1–U pairs at 3.09 Å, none of the U–U pairs at 3.97 Å, all at 5.13 Å and all at 5.51 Å (0.2 μB on Fe)", "energy_meV_per_magnetic_atom": -45}, {"order": "spins opposed in all of the Fe1–U pairs at 3.09 Å, none of the U–U pairs at 3.97 Å, all at 5.13 Å and none at 5.51 Å (0.7 μB on Fe)", "energy_meV_per_magnetic_atom": -24}, {"order": "spins opposed in all of the Fe1–U pairs at 3.09 Å, none of the U–U pairs at 3.97 Å, none at 5.13 Å and none at 5.51 Å (0.7 μB on Fe)", "energy_meV_per_magnetic_atom": 0}]}, "ground_state": {"method": "r²SCAN", "program": "dft", "energy_above_hull_meV_per_atom": 58}, "notes_on_the_results": {"notes": ["By their coarse meshes of k-points, the list's energies can be several meV off.", "Spins are opposed in all of the U–U pairs at 3.98 Å and in half at 5.10 Å. The spins form alternating (110) layers, 2.8 Å apart.", "This is the lowest state found from 23 collinear starts. The list's distances and energies, per U, are from rougher runs with fewer k-points, on the structure relaxed from parallel spins. With the two compared states relaxed and with the full k-points, this state lies 75 meV per U below the state that parallel spins led to. Some spins of a parallel start turned over by themselves, so there is no relaxed parallel state to compare with. One of the rougher runs did end with its spins parallel on U and Fe1 with Fe2 opposed (2.0 μB on Fe), at +138 on the list's scale. The list leaves out further states, from −56 up.", "In its magnetic order, a distortion strains the crystal by up to 0.3%, which is averaged out in the structure that is given."]}}